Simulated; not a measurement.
{"formula": "Ba2AgAu2", "space_group": "P4/mbm", "property": "relaxed structure and formation energy", "method": {"name": "r²SCAN", "program": "our DFT code", "known_error": "On alloys and other crystals with few anions or none in our tests, it missed measured formation enthalpies by 0.05 eV per atom and volumes by 1.5% on average. Its competing phases and elements may have used any of our builds. Put on one zero, their energies agreed within 0.13 meV per atom in nine of ten, but about one magnetic run in fifty ended in another state."}, "notes": ["A learned potential took the relaxation's first steps, and DFT finished it. No distortion of lower symmetry was looked for, except any that an order of spins or orbitals brings, so the crystal may be unstable against one.", "The values with spin–orbit coupling rest on a further run, with no atom moved. All the others leave it out. In our tests on six compounds, our DFT code and VASP differed by 0.01 eV per atom on average in the coupling's effect on the formation energy.", "The hull is built from a list of measured and predicted phases of these elements, in the same method. Most of those were relaxed by a learned potential and then loosely by DFT, which in a few left the potential's cell as it was.", "In our tests the cohesive energies of 22 transition metals missed by 0.4 eV per atom on average, and a compound carries its elements' errors in proportion.", "The states at the Fermi level are averaged over about 0.1 eV.", "The formation energy is relative to bcc Ba, fcc Ag and fcc Au."], "structure": {"cell": {"a": 8.4, "c": 4.406}, "sites": [["Ba", "4g", 0.1774, 0.6774, 0], ["Ag", "2b", 0, 0, 0.5], ["Au", "4h", 0.3774, 0.8774, 0.5]], "relaxed_in": "r²SCAN", "before_relaxation": {"source": "a calculated one from the Alexandria database", "space_group": "P4/mbm", "cell": {"a": 8.453, "c": 4.481}, "sites": [["Ba", "4g", 0.177, 0.677, 0], ["Ag", "2b", 0, 0, 0.5], ["Au", "4h", 0.3772, 0.8772, 0.5]]}}, "values": {"formation_energy_eV_per_atom": -0.607, "energy_above_hull_meV_per_atom": 57, "cohesive_energy_eV_per_atom": 3.36, "band_gap_eV": 0.0, "states_at_fermi_level_per_eV_per_atom": 0.51, "unenhanced_sommerfeld_coefficient_mJ_per_K2_per_mol_of_atoms": 1.2, "density_g_per_cm3": 8.29, "volume_Å3_per_atom": 31.09, "magnetic_order": "none", "formation_energy_with_spin_orbit_eV_per_atom": -0.591, "band_gap_with_spin_orbit_eV": 0.0, "states_at_fermi_level_with_spin_orbit_per_eV_per_atom": 0.53, "dimensions_of_bonding": 3, "is_polar": false, "nearest_neighbours_Å": {"Au–Au": 2.91, "Ba–Au": 3.24, "Ag–Au": 3.33}, "neighbours": {"Ba": "6 Au (2 at 3.24 and 4 at 3.38 Å) and 4 Ag at 3.80 Å", "Ag": "4 Au at 3.33 Å and 8 Ba at 3.80 Å [distorted cuboctahedron]", "Au": "1 Au at 2.91 Å, 6 Ba (2 at 3.24 and 4 at 3.38 Å) and 2 Ag at 3.33 Å"}, "lowest_mixture_of_other_formulas": [{"formula": "BaAgAu", "space_group": "P-6m2", "share_of_atoms": 0.6, "formation_energy_eV_per_atom": -0.58, "structure_is_from": "OQMD"}, {"formula": "BaAu", "space_group": "Pnma", "share_of_atoms": 0.4, "formation_energy_eV_per_atom": -0.789, "structure_is_from": "the Materials Project"}], "energy_above_that_mixture_meV_per_atom": 57}, "notes_on_the_results": {"notes": ["Another structure of this formula, one from Alexandria in space group C2/m, lies 43 meV per atom below the crystal. That structure has a formation energy of −0.650 eV per atom and 31.2 Å³ per atom, and is listed with 10 atoms in its primitive cell. On its own mesh of k-points, that structure's gap is zero in r²SCAN.", "No lower state came from starting with parallel spins."]}, "run_times": {"relaxation_and_ground_state": ["The learned potential PET-MAD, first guess at the structure, which DFT may not use (10 atoms): 13 s on 4 vCPUs (Intel Xeon).", "Our DFT code, r²SCAN single point, 5 runs (10 atoms): from 17 s (108 k-points, light settings) to 34 s (300 k-points) on 4 vCPUs (Intel Xeon), summing to 2.2 min.", "Our DFT code, r²SCAN relaxation (10 atoms, 160 k-points, 4 steps): 13 s on 16 vCPUs (Intel Xeon).", "Our DFT code, r²SCAN single point with band energies (10 atoms, 160 k-points, bands at 93 k-points): 7 s on 16 vCPUs (AMD EPYC).", "Our DFT code, r²SCAN single point with density of states (10 atoms, 64 k-points, 512-point k-mesh for the density of states): 37 s on 4 vCPUs (Intel Xeon).", "Our DFT code, r²SCAN+SOC single point with density of states (10 atoms, 64 k-points, 512-point k-mesh for the density of states): 37 s on 16 vCPUs (Intel Xeon).", "Together these used 27 vCPU-minutes."]}}